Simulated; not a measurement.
{"formula": "Ag2Zn3F8", "space_group": "C2/m", "property": "relaxed structure and formation energy", "method": {"name": "r²SCAN", "program": "dft", "known_error": "On oxides and halides in our tests, it missed measured formation enthalpies by 0.07 eV per atom and volumes by 1% on average. Its competing phases and elements may have used any of our builds. Put on one zero, their energies agreed within 0.13 meV per atom in nine of ten, but about one magnetic run in fifty ended in another state."}, "notes": ["A learned potential took the relaxation's first steps, and DFT finished it. No distortion of lower symmetry was looked for, except any that an order of spins or orbitals brings, so the crystal may be unstable against one.", "The hull is built from a list of measured and predicted phases of these elements, in the same method. Most of those were relaxed by a learned potential and then loosely by DFT, which in a few left the potential's cell as it was.", "In our tests the cohesive energies of 22 transition metals missed by 0.4 eV per atom on average, and a compound carries its elements' errors in proportion.", "A label such as Zn1 counts that element's sites, in the structure's order.", "The formation energy is relative to fcc Ag, hcp Zn and F₂ molecules.", "Our list of phases has no other structure of this formula, so none was compared.", "r²SCAN puts Cu's and Ag's filled d levels too high, so such a compound's gap is typically 1 to 2 eV too narrow, and can close."], "values": {"formation_energy_eV_per_atom": -2.101, "energy_above_hull_meV_per_atom": 57, "cohesive_energy_eV_per_atom": 3.42, "band_gap_eV": 2.05, "gap_is_direct": true, "least_direct_gap_eV": 2.05, "density_g_per_cm3": 5.2, "volume_Å3_per_atom": 13.86, "magnetic_order": "none", "dimensions_of_bonding": 3, "is_polar": false, "nearest_neighbours_Å": {"Zn–F": 2.0, "Ag–F": 2.35}, "neighbours": {"Ag": "6 F at 2.35 to 2.67 Å, 1 Zn at 3.05 Å and 2 Ag at 3.19 Å [AgF₆ octahedron, uneven bonds, angles 63 to 102°]", "Zn1": "6 F (4 at 2.01 and 2 at 2.05 Å) [ZnF₆ octahedron, angles 83 to 97°]", "Zn2": "6 F (2 at 2.00, 2 at 2.01 and 2 at 2.13 Å) [ZnF₆ octahedron, angles 81 to 99°]", "F1": "3 Zn (1 at 2.05 and 2 at 2.13 Å) and 1 Ag at 2.52 Å", "F2": "2 Zn at 2.00 Å (98° apart) and 1 Ag at 2.35 Å", "F3": "2 Zn at 2.01 Å (101° apart) and 2 Ag at 2.39 and 2.67 Å"}, "shortest_distances_of_other_pairs_Å": {"Zn–Zn": 3.02}, "lowest_mixture_of_other_formulas": [{"formula": "AgZnF3", "space_group": "R-3c", "share_of_atoms": 0.769, "formation_energy_eV_per_atom": -2.028, "structure_is_by_analogy": true}, {"formula": "ZnF2", "space_group": "P4_2/mnm", "share_of_atoms": 0.231, "formation_energy_eV_per_atom": -2.591, "structure_is_from": "the Materials Project"}], "energy_above_that_mixture_meV_per_atom": 57}, "structure": {"cell": {"a": 10.942, "b": 6.244, "c": 5.277, "beta": 92.03}, "sites": [["Ag", "4i", 0.2786, 0, 0.9839], ["Zn", "2a", 0, 0, 0], ["Zn", "4h", 0, 0.2585, 0.5], ["F", "4i", 0.0974, 0, 0.6749], ["F", "4i", 0.3969, 0, 0.3633], ["F", "8j", 0.0988, 0.223, 0.1886]], "relaxed_in": "r²SCAN", "before_relaxation": {"source": "a calculated one from the Alexandria database", "space_group": "C2/m", "cell": {"a": 11.13, "b": 6.414, "c": 5.381, "beta": 93.46}, "sites": [["Ag", "4i", 0.2823, 0, 0.9739], ["Zn", "2a", 0, 0, 0], ["Zn", "4h", 0, 0.2587, 0.5], ["F", "4i", 0.0983, 0, 0.6806], ["F", "4i", 0.3976, 0, 0.3569], ["F", "8j", 0.0979, 0.222, 0.195]]}}, "notes_on_the_results": {"notes": ["Through its 6 F, Ag shares a face with 1 Zn, edges with 2 Ag, and corners with 10 Zn. Through its 6 F, Zn1 shares faces with 2 Ag, edges with 4 Zn, and corners with 4 Ag. Through its 6 F, Zn2 shares edges with 4 Zn, and corners with 8 Ag.", "The relaxed crystal is itself among the listed phases, one from Alexandria.", "No moments survive from a start with parallel spins.", "The band gap is direct, at Γ."]}, "run_times": {"relaxation_and_ground_state": ["The learned potential PET-MAD, first guess at the structure, which DFT may not use (13 atoms): 14 s on 4 vCPUs (AMD EPYC).", "r²SCAN single point, 2 runs (13 atoms): 13 s (48 k-points, spin-polarised) and 15 s (216 k-points) on 4 vCPUs (AMD EPYC).", "r²SCAN relaxation (13 atoms, 48 k-points, 5 steps): 14 s on 4 vCPUs (AMD EPYC).", "r²SCAN single point with band energies (13 atoms, 50 k-points, bands at 106 k-points): 6 s on 16 vCPUs (AMD EPYC).", "r²SCAN single point with band energies (13 atoms, 50 k-points, bands at 10 k-points): 9 s on 4 vCPUs (AMD EPYC).", "Together these used 5.9 vCPU-minutes."]}}